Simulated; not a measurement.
{"formula": "C16H16N2O2S", "space_group": "P-1", "property": "spin–orbit splittings at the band edges", "method": {"name": "r²SCAN with spin–orbit coupling", "program": "dft", "known_error": "In our tests on 11 semiconductors with no atom heavier than tellurium, r²SCAN's split-off energies were typically 5% under the measured ones (in Carrier and Wei, arXiv:cond-mat/0403409), while its gaps are usually too narrow, and its spin splittings have had only one test against measurement (Sakano et al., arXiv:1205.3005)."}, "notes": ["The bands, and so the gap, were made self-consistent with spin–orbit coupling, with no atom moved.", "The crystal has an inversion, which with time reversal keeps every level twofold, so no band's spins are split.", "Coordinates of k are in the reciprocal axes of the conventional cell.", "The remaining notes are on the crystal's structure and ground state.", "In a crystal of molecules, the gap in r²SCAN+rVV10 was typically 35 to 45% narrower than by G₀W₀ in our tests."], "values": {"r²SCAN_gap_without_the_coupling_eV": 2.49, "r²SCAN_gap_with_the_coupling_eV": 2.49, "valence_top_at": "Γ", "conduction_bottom_at": "zone-boundary point k = (0.5, 0, −0.5)", "valence_spin_splitting_meV": 0, "valence_spin_splitting_coefficient_α_eV_Å": 0, "conduction_spin_splitting_meV": 0, "conduction_spin_splitting_coefficient_α_eV_Å": 0}, "structure": {"cell": {"a": 6.082, "b": 10.015, "c": 11.504, "alpha": 94.21, "beta": 93.44, "gamma": 94.38}, "sites": [["C", "2i", -0.0015, 0.1462, 0.095], ["C", "2i", 0.0032, 0.1344, 0.6923], ["C", "2i", 0.0222, 0.2807, 0.28], ["C", "2i", 0.0653, 0.3859, 0.8103], ["C", "2i", 0.0886, 0.8186, 0.7985], ["C", "2i", 0.119, 0.6974, 0.167], ["C", "2i", 0.1494, 0.8256, 0.2282], ["C", "2i", 0.1849, 0.2193, 0.6714], ["C", "2i", 0.2006, 0.2066, 0.0687], ["C", "2i", 0.2156, 0.3461, 0.7307], ["C", "2i", 0.2236, 0.3413, 0.2511], ["C", "2i", 0.2451, 0.4855, 0.425], ["C", "2i", 0.2744, 0.6464, 0.081], ["C", "2i", 0.3153, 0.3033, 0.1466], ["C", "2i", 0.3421, 0.9192, 0.2084], ["C", "2i", 0.3929, 0.9067, 0.6815], ["H", "2i", 0.0183, 0.9651, 0.3531], ["H", "2i", 0.0488, 0.6916, 0.6391], ["H", "2i", 0.0957, 0.9262, 0.9669], ["H", "2i", 0.0888, 0.4856, 0.8551], ["H", "2i", 0.0844, 0.5234, 0.4048], ["H", "2i", 0.227, 0.4044, 0.4834], ["H", "2i", 0.2407, 0.5382, 0.0626], ["H", "2i", 0.2535, 0.6948, -0.0005], ["H", "2i", 0.2704, 0.1775, -0.013], ["H", "2i", 0.2998, 0.1872, 0.6084], ["H", "2i", 0.3556, 0.4147, 0.7149], ["H", "2i", 0.3571, 0.5672, 0.4665], ["H", "2i", 0.364, 0.9478, 0.8502], ["H", "2i", 0.362, 0.9821, 0.3837], ["H", "2i", 0.4471, 0.6679, 0.1126], ["H", "2i", 0.4736, 0.3513, 0.1278], ["O", "2i", 0.3405, 0.4406, 0.3206], ["O", "2i", 0.4268, 0.9226, 0.1141], ["N", "2i", 0.2907, 0.8884, 0.7796], ["N", "2i", 0.4209, 0.003, 0.3053], ["S", "2i", 0.3172, 0.837, 0.5467]], "relaxed_in": "r²SCAN+rVV10", "starting_structure": "a measured one from the Crystallography Open Database"}, "ground_state": {"method": "r²SCAN+rVV10", "program": "dft", "energy_above_hull_meV_per_atom": 184, "magnetic_order": "none"}, "notes_on_the_results": {"notes": ["Without the coupling, the valence edge at Γ has three levels within 148 meV. With it, the second pair of levels there lies 57 meV lower than the first, and the third 149 meV lower. The closest fit to one threefold level has a split-off energy of 11 meV. That doesn't count as a value, since unrelated levels can fit so small an energy by chance.", "Without the coupling, the conduction edge isn't a threefold level that lies clear of the other bands, so it gets no split-off energy.", "The remaining notes are on the crystal's structure and ground state.", "Its volume ends 6% smaller than in the measured structure from which it began. The calculation leaves out thermal and zero-point expansion."]}, "run_times": {"this_property": ["r²SCAN single point, 2 runs (74 atoms): 11 s (16 k-points) and 32 s (60 k-points) on 16 vCPUs (Intel Xeon).", "r²SCAN single point with band energies, 2 runs (74 atoms, 16 k-points): 26 s (bands at 45 k-points) and 33 s (bands at 61 k-points) on 16 vCPUs (Intel Xeon).", "r²SCAN+SOC single point with band energies (74 atoms, 16 k-points, with a search for the band edges over many further k-points): 46 s on 16 vCPUs (Intel Xeon).", "Together these used 39 vCPU-minutes."]}}